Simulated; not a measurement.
{"fragment": "CH2OH", "formula": "CH3O", "covered_by": "acac*, 4 in the cell, or 2.3 a nm²", "abbreviations": {"acac": "acetylacetonate, C5H7O2"}, "face": "Mo(110)", "about": "Part of a network of reactions for the thermal atomic layer deposition of Mo on itself. The slab was cut from the crystal at rev-vdW-DF2's lattice (a = 3.149 Å), and is 6.7 Å thick, with its lowest 50% of atoms held. In rev-vdW-DF2's tests of this slab with Cl, CO and an adatom, a finer k-mesh than the energies' moved an energy of adsorption by up to 0.03 eV (1.5%), a wider cell (where the site was the same) by 0.02 eV (0.8%), and more held layers by 0.02 eV (0.9%), where the percentages are of those energies' mean size. ", "method": "Plane-wave PAW DFT in our DFT code. rev-vdW-DF2 made the structures and vibrations, from starts that learned potentials proposed, and r²SCAN+rVV10, optB88-vdW and RPBE are single points on those structures. optB88-vdW is close kin to rev-vdW-DF2, so their agreement shows little. RPBE has no dispersion, so it binds large fragments too weakly, to the slab and to each other. A star marks what is adsorbed. Energies are electronic, with no zero-point energy unless they say so. PET-MAD ran with D3 dispersion. The slab is Mo100, with its lowest 50 atoms held, in a cell of 1.75 nm² by 25 Å, with a dipole correction. Its k-mesh is 2×2 shifted for structures and 3×3 for energies, which are extrapolated from a Gaussian smearing of 0.2 eV. Each energy had a search for lower electronic states. rev-vdW-DF2's also tested for a magnet, and the other methods have spin only where it found one. In a bond or a structure the slab's atoms are marked (s) and the layer's (l), and z is from the slab's highest atom under the layer alone. Atoms count as bonded within 1.22 times the sum of their covalent radii plus 0.1 Å, and hollows of different stacking aren't told apart. Wavenumbers are with the slab held still, so by the reduced mass the stretch of a bond to one of its atoms is too low, by up to about half where that atom is much the lighter. The layer is held still too, so the stretch of a heavy atom's bond to one of its light atoms can be several times too low. The layer's copies are spectators, and whatever the equation names is added to them. Every structure has that same count, which stay whole on the slab but are arranged anew, and its energy is taken against the layer alone, as its own search arranged it, which needn't be the lowest way. What is added can squeeze the spectators into the rest of a small cell, which can cost more than on a wide face at this coverage. Only a metal atom that is added, bare or in a complex, may bond to spectators, and not if one of its ligands is their like. Any other bond to one counts as another species, and so as another step. Whether such a layer would form, or last at a process's temperature, isn't tested here.", "the_layer_alone_in_rev-vdW-DF2": {"copies_by_their_bonds": {"C to 1 Mo (×2); C to 2 Mo; O to 2 Mo (×2)": 3, "C to 2 Mo (×3); O to 2 Mo; O to 3 Mo": 1}}, "known_errors": ["Against 9 binding energies of H, O and small molecules on Ru, Rh and Ir, derived from measurements, the mean absolute error was 0.33 eV (29% of the mean size) in rev-vdW-DF2, 0.49 (43%) in r²SCAN+rVV10, 0.33 (29%) in optB88-vdW and 0.29 (25%) in RPBE. In rev-vdW-DF2, all of them were too strong. RPBE's error is mostly that of NH₃ and two alkanes, which it binds too weakly or not at all. In rev-vdW-DF2, 7 differences between them of over 0.2 eV (0.61 on average) were 25% off, and 100% had the right sign. So rev-vdW-DF2 missed our pass mark (0.2 eV and 25%, with differences under 50% off and 85% right in sign). Trends between faces are barely tested. No measured case had a halogen, a precursor or a large ligand, or was on Mo or a compound.", "That check is of clean faces. Among spectators only two values were checked, water's binding among O on Ru and CO's barrier to burning among O on Rh (with 0.44 of a layer, against the measured 0.5), and the mean absolute error was 0.18 eV (20% of the mean size) in rev-vdW-DF2, 0.33 (37%) in r²SCAN+rVV10, 0.18 (21%) in optB88-vdW and 0.27 (30%) in RPBE. These are too few for a pass.", "A lower arrangement may exist. A fragment that is no step's reactant has seldom had such a start.", "Of 161 random states and tops on covered faces, a search twice as long from another seed found one lower by over 0.1 eV for 29 (18%), by 1.12 eV at most, and only a higher one for 25. It found one for 1 of the 2 that had none.", "In 14 random cases with no spin in the narrower cells, VASP's r²SCAN+rVV10 gave the saddles' heights over their two ends within 0.008 eV of this program's on average (1.0% of their mean size), and 0.04 eV at worst."], "search": "The learned potential PET-MAD relaxed 73 starts, and then 48 changes to the lowest. Some were set aside, as a spectator broke up (12 starts); it bonded to a spectator (5 starts); it broke up (1 start). Another learned potential relaxed the lowest again. DFT relaxed 3 of the proposed structures.", "reaction": "CH4(g) + H2O(g) → CH2OH* + 1.5 H2(g)", "its_energy_eV": {"covered": {"rev-vdW-DF2": 0.86, "r²SCAN+rVV10": 0.72, "optB88-vdW": 1.04, "RPBE": 1.99, "range": "1.27 eV, 110% of their mean size (0.32 eV without RPBE)", "signs": "agree"}, "clean": {"rev-vdW-DF2": 0.48, "r²SCAN+rVV10": 0.46, "optB88-vdW": 0.48, "RPBE": 1.33}}, "rise_from_the_clean_face_eV": {"rev-vdW-DF2": 0.38, "r²SCAN+rVV10": 0.25, "optB88-vdW": 0.56, "RPBE": 0.66, "range": "0.41 eV, 89% of their mean size (0.31 eV without RPBE)", "signs": "agree"}, "in_rev-vdW-DF2": {"bonded": "C to 3 Mo; O to 1 Mo", "bonded_on_the_clean_face": "C to 2 Mo; O to 1 Mo", "bonds_to_the_slab_Å": {"C1–Mo(s)": [2.29, 2.42, 2.42], "O4–Mo(s)": [2.32]}, "own_bonds_Å": {"C1–H2": 1.12, "C1–H3": 1.13, "C1–O4": 1.48, "O4–H5": 0.98}, "bader_charge_e": -0.55, "bader_charges_e": {"C1": -0.08, "H2": 0.01, "H3": 0.01, "O4": -1.02, "H5": 0.54}, "work_function_eV": {"the_layer_alone": 3.74, "with_it": 3.57}, "wavenumbers_cm-1": "136 168 230 307 382 453 561 778 1034 1160 1225 1260 2647 2724 3445", "to_the_nearest_spectators_Å": ["H2–H(l) 2.04", "H5–H(l) 2.17", "O4–H(l) 2.49"], "structure_Å": "C1 0.00 0.00 1.61; H2 -0.12 -1.05 1.99; H3 0.98 0.36 2.03; O4 -1.10 0.75 2.24; H5 -0.76 1.67 2.40; Mo(s) -0.31 -1.63 -0.14; Mo(s) -1.28 0.91 -0.07; Mo(s) 1.54 0.81 -0.07; H(l) 0.73 -2.36 3.30; H(l) -0.20 3.72 2.01; H(l) -3.25 1.79 2.98"}, "notes": ["Some of the clean face's values are from a cell of another width."], "run_times": ["a search for a fragment's layers with the learned potential PET-MAD (212 atoms): 4,289 s on 16 vCPUs (AMD EPYC).", "anneals by molecular dynamics, and relaxations with a learned potential, and not DFT (156 atoms): 136 s on one shared H100.", "relaxations with a learned potential, and not DFT, 2 runs (156 to 161 atoms): 3 s each on one shared H100.", "rev-vdW-DF2 relaxation of a slab in our DFT code, 7 runs (156 to 161 atoms): 229 to 811 s each on 16 vCPUs (AMD EPYC, Intel Xeon).", "a run of our DFT code that needed more memory, 3 runs (156 to 161 atoms): 304 to 430 s each on 16 vCPUs (AMD EPYC).", "rev-vdW-DF2 single point on a slab in our DFT code, with a search for lower electronic states, 3 runs (156 to 161 atoms): 306 to 485 s each on 32 vCPUs (AMD EPYC).", "a search for a fragment's poses with the learned potential PET-MAD (105 atoms): 351 s on 16 vCPUs (AMD EPYC).", "a search for a fragment's poses among spectators with the learned potential PET-MAD (161 atoms): 724 s on 16 vCPUs (AMD EPYC).", "r²SCAN+rVV10 single point on a slab in our DFT code, with a search for lower electronic states, 2 runs (156 to 161 atoms): 345 to 420 s each on 16 vCPUs (AMD EPYC).", "optB88-vdW single point on a slab in our DFT code, with a search for lower electronic states, 2 runs (156 to 161 atoms): 106 to 179 s each on 16 vCPUs (AMD EPYC).", "RPBE single point on a slab in our DFT code, with a search for lower electronic states, 2 runs (156 to 161 atoms): 110 to 149 s each on 16 vCPUs (AMD EPYC).", "rev-vdW-DF2 single point on a slab in our DFT code, with a search for lower electronic states (156 atoms): 78 s on 16 vCPUs (AMD EPYC).", "rev-vdW-DF2 force constants of an adsorbate by finite differences in our DFT code (161 atoms): 2,037 s on 16 vCPUs (Intel Xeon)."]}